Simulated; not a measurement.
{"formula": "Zn2SnF6", "space_group": "P-31m", "property": "effective masses", "method": {"name": "r²SCAN without spin–orbit coupling or phonons, as the bare bands' conductivity masses, averaged over each edge's carriers at 300 K", "program": "The DFT code and BoltzTraP2 26.3.1", "known_error": "In our tests against HSE06 with spin–orbit coupling, r²SCAN's mean masses were 8% off for the electrons of 12 semiconductors and 13% off for the holes of nine, which were mostly too light."}, "notes": ["A carrier's mass is the harmonic mean over directions.", "The distance to the next band is the least at one k-point, among the states within 0.1 eV of the edge.", "Spin–orbit coupling on its heavy atoms can change the masses markedly.", "Coordinates of k are in the reciprocal axes of the conventional cell.", "The remaining notes are on the crystal's structure and ground state.", "The gap of a halide in r²SCAN is typically 25 to 35% too narrow, by our tests."], "values": {"electron_mass_mₑ": 0.57, "electron_masses_by_direction_mₑ": {"in the ab plane": 0.59, "along c": 0.52}, "electron_density_of_states_mass_mₑ": 0.56, "effective_density_of_conduction_states_at_300_K_per_cm3": 1e+19, "conduction_bottom_at": "A", "distance_to_the_next_conduction_band_eV": 2.11, "hole_mass_mₑ": 1.2, "hole_masses_by_direction_mₑ": {"in the ab plane": 1.3, "along c": 1.1}, "hole_density_of_states_mass_mₑ": 1.8, "effective_density_of_valence_states_at_300_K_per_cm3": 6.2e+19, "valence_top_at": "near k = (0.66, −0.33, 0.23)", "distance_to_the_next_valence_band_eV": 1.83}, "structure": {"cell": {"a": 5.332, "c": 5.109}, "sites": [["Zn", "2c", "1/3", "2/3", 0], ["Sn", "1b", 0, 0, 0.5], ["F", "6k", 0.3628, 0, 0.2165]], "relaxed_in": "r²SCAN", "starting_structure": "a calculated one from the Alexandria database"}, "ground_state": {"method": "r²SCAN", "program": "dft", "energy_above_hull_meV_per_atom": 47, "magnetic_order": "none"}, "run_times": {"this_property": ["r²SCAN single point with band energies, 3 runs (9 atoms, 81 k-points): from 7 s (bands at 1 k-point) to 11 s (bands at 131 k-points) on 4 vCPUs (AMD EPYC), summing to 27 s.", "r²SCAN single point with band energies, 3 runs (9 atoms, 81 k-points): from 4 s (bands at 222 k-points) to 8 s (bands at 320 k-points) on 16 vCPUs (AMD EPYC), summing to 19 s.", "BoltzTraP2, band interpolation and Boltzmann transport (9 atoms, 2 bands, 378 irreducible k-points): 7 s on 4 vCPUs (AMD EPYC).", "Together these used 7.3 vCPU-minutes."]}}